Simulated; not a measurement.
{"formula": "NaSrCd2F8", "space_group": "Pmmm", "property": "magnetic ground state among collinear orders", "method": {"name": "r²SCAN", "program": "dft", "known_error": "On oxides and halides that come out as metals without a U in our tests, it told rightly whether a magnet has a net moment or is an antiferromagnet in 25 of 44, and gave moments to 32 of 38 that have no magnetic order. Its competing phases and elements may have used any of our builds. Put on one zero, their energies agreed within 0.13 meV per atom in nine of ten, but about one magnetic run in fifty ended in another state."}, "notes": ["The moments are spins alone, and a site's is that within a sphere whose radius is about 0.4 of its atom's shortest bond.", "A label such as F1 counts that element's sites, in the structure's order.", "r²SCAN can give a metal moments that are too large, or that the real one lacks, and can choose the wrong order."], "caution": "Some of these results are doubtful; see the notes after them.", "structure": {"cell": {"a": 3.853, "b": 5.603, "c": 7.629}, "sites": [["Na", "1a", 0, 0, 0], ["Sr", "1c", 0, 0, 0.5], ["Cd", "2t", 0.5, 0.5, 0.24], ["F", "2o", 0.5, 0.2603, 0], ["F", "2p", 0.5, 0.2692, 0.5], ["F", "4u", 0, 0.2656, 0.2428]], "relaxed_in": "r²SCAN", "starting_structure": "a calculated one from the Alexandria database"}, "values": {"magnetic_order": "ferromagnetic", "kind_of_order_is_decided_in_this_method": false, "net_moment_μB_per_formula_unit": 1.0, "magnetisation_T": 0.071, "site_moments_μB": {"Cd": 0.05, "F1": 0.22, "F2": 0.05, "F3": 0.11}, "spin_polarisation_at_fermi_level_percent": -100, "whole_band_gap_of_the_insulating_spin_eV": 5.4, "list_of_orders": [{"order": "parallel spins", "energy_meV_per_magnetic_atom": 0}, {"order": "spins opposed in none of the F1–F1 pairs at 2.69 Å, all at 2.92 Å, none at 3.85 Å and none at 7.63 Å", "energy_meV_per_magnetic_atom": 1.2}, {"order": "spins opposed in none of the F1–F1 pairs at 2.69 Å, none at 2.92 Å, none at 3.85 Å and all at 7.63 Å", "energy_meV_per_magnetic_atom": 6.4}, {"order": "spins opposed in none of the F1–F1 pairs at 2.69 Å, all at 2.92 Å, none at 3.85 Å and all at 7.63 Å", "energy_meV_per_magnetic_atom": 7.5}, {"order": "spins opposed in all of the F1–F1 pairs at 2.69 Å, none at 2.92 Å, none at 3.85 Å and all at 7.63 Å", "energy_meV_per_magnetic_atom": 24}]}, "ground_state": {"method": "r²SCAN", "program": "dft", "energy_above_hull_meV_per_atom": 60}, "notes_on_the_results": {"notes": ["By their coarse meshes of k-points, the list's energies can be several meV off.", "The polarisation is averaged over about 0.1 eV, and is negative since it favours the minority spin.", "The magnetic order is undecided, since the lowest states are too close to rank with confidence. One of them has opposed spins and no net moment, and the values are for another.", "This is the lowest state found from 18 collinear starts. The list's distances and energies, per magnetic atom, are from rougher runs with fewer k-points, on the structure relaxed from parallel spins. With the full k-points, and relaxed only where that promised a gain, the best other state lies 1.3 meV per magnetic atom higher. The list leaves out further states, from +15.7 up. The atoms that count as magnetic here are 1/4 of the F.", "The ground state's Fermi level lies about 0.3 eV below a gap of about 4.9 eV, with 1 hole between them for every 12 atoms. It is a half-metal, with its gap in the majority spin. The crystal's carriers and moments are those of holes in its anions' p bands. A functional without exact exchange spreads such holes too far, and so can a hybrid on the same symmetric structure. A real crystal would probably trap them, on single anions or in bonds between two, and not be a magnetic metal."]}}